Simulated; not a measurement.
{"property": "binding of a point defect to a dislocation", "host": "Si", "host_structure": "diamond-cubic", "dislocation": "90° Shockley partial", "burgers_vector": "1/6⟨112⟩, 2.22 Å long", "line": "⟨110⟩", "glide_plane": "{111}", "form": "glide set, with the double-period reconstruction", "defect": "Mn in place of Si", "series": ["Substitutes for Si, and its vacancy, at the 90° Shockley partial (double period) in Si, by defect", "Mn in place of Si at the dislocations of Si, by dislocation", "Substitutional Mn at the 90° Shockley partial (double period) in diamond-cubic elements, by host"], "definition": "The defect's energy in the perfect crystal less that at its best place found at the core, each over the same cell without it, so that a positive value means attraction. The defect is defined by the atoms added and removed, and may take any shape. The main value has the Fermi level at the middle of each method's own gap, and on each side the charge that HSE06 makes stable there, among those found. The cores' own bands keep their filling.", "cell": "A periodic cell of 576 atoms, 15.4 Å long along the line, has two straight dislocations of opposite sign, joined by a ribbon of intrinsic stacking fault. Each lies 19 Å from the nearest other, and the cell was strained to cancel its mean stress, except along the line. One dislocation takes the defect.", "method": "Plane-wave PAW DFT in our DFT code, at 0 K, with no vibrations or spin–orbit coupling. Every run has a cutoff of 330 eV (the middle of its fade, and below the program's default for many elements) and Gaussian smearing of 0.01 eV. r²SCAN relaxed the structures, at its own lattice. The values in HSE06 and a dielectric-dependent r²SCAN hybrid (8.5% exact exchange, which is 1/ε∞ in r²SCAN) are single points on those. Each supercell's energy follows our DFT code's search for lower electronic states, magnetic ones included. The reference is a perfect supercell of 576 atoms with the same length along the line. Forces are under 0.02 eV/Å, at the k-point (¼, ¼, ¼). Charged cells have Kumagai and Oba's correction, with r²SCAN's static permittivity (a mean of 11.7), and the two cells are aligned by the potential at the atoms farthest from the cores. A charge counts only where our own test finds its carriers bound to the defect, and not spread through the cell or along a core. A carrier that only a hybrid's own relaxation would trap is missed.", "search": "At the core the learned potential PET-OMat made 79 relaxations, from unlike sites and from random leaps. At each charge of the main search another learned potential relaxed 59 starts. DFT relaxed 17 structures: the lowest of those and some sites picked for their strain or bonding, and at other charges its own lowest and some with a bond opened, and some for their likeness to the crystal's best. The perfect crystal was searched likewise, with 5 in DFT.", "known_errors": "This kind of calculation missed its small check against measurements. In Si, r²SCAN binds neutral O 44% and neutral B 90% more strongly than measured, and neutral Au 53% more weakly, though measurements average over sites. A weaker check of sites, mostly against images of nitride alloys, passed with 9 of 10: in eight cases in GaN, AlN and diamond (four from one experiment) r²SCAN puts the solute on the observed side of the core, as its size alone would, and in GaN it picks the dislocation that gathers more Al, but not the one that gathers more Mg. Binding energies in other hosts, and the charge levels, are unchecked. In 15 repeats, a cell with 1.8 times the atoms changed r²SCAN's binding by 0.025 eV (3%) on average, and by up to 0.08 eV (20%) for a charged dopant in GaAs. In 5, a longer line changed it by 0.016 eV (1%) on average. In 29 random cases, two searches from different seeds, one twice as wide and neither with exchanges of atoms, gave main values within 0.05 eV in 25. For a vacancy and an interstitial in SiC they differed by 0.6 and 0.7 eV (19 and 66%). In 6 cases the energy at some charge differed by over 0.1 eV, so the other charges and the levels are less sure. On 67 bindings in 14 semiconductors, r²SCAN in VASP differed by 0.024 eV (2%) on average, and at most by 0.18 eV (43%), for Cu in InP. That leaves out five in which VASP ended in another spin state, and those in which it gave no value. In 58 tests of r²SCAN, PBEsol and RPBE on small cells, these settings gave forces within 0.5% of those at 600 eV with the default cores.", "charge": {"at_the_core": -1, "in_the_perfect_crystal": 0}, "binding_energy_eV": {"r²SCAN": 1.05, "HSE06": 1.21, "dielectric-dependent r²SCAN hybrid": 1.15}, "agreement": "All find attraction. They span 0.16 eV, or 14% of their mean size.", "by_charge": {"+1": {"r²SCAN at the core": "leaves holes in a band", "r²SCAN in the perfect crystal": "4 Si at 2.42 Å, 2.0 μB"}, "0": {"r²SCAN at the core": "4 Si at 2.40–2.44 Å, 3.0 μB", "r²SCAN in the perfect crystal": "4 Si at 2.41 Å, 3.0 μB", "binding_eV": {"r²SCAN": 0.97, "HSE06": 1.08}}, "−1": {"r²SCAN at the core": "4 Si at 2.36–2.44 Å, 4.0 μB", "r²SCAN in the perfect crystal": "4 Si at 2.40–2.41 Å, 4.0 μB", "binding_eV": {"r²SCAN": 1.17, "HSE06": 1.25}}, "−2": {"r²SCAN at the core": "not calculated", "r²SCAN in the perfect crystal": "4 Si at 2.40 Å, 5.0 μB, and metastable, as freeing carriers to a band gains 0.11 eV"}}, "charge_levels": {"about": "Transitions between the charges that count, in eV above the perfect crystal's valence edge, so with no shallow, hydrogen-like ones. HSE06 has only the charges that r²SCAN makes stable in or near its gap, at the core or in the crystal. The core's are given only within the window in which the clean core stays neutral, as judged by the clean array's bands and by opening a bond to trap two carriers.", "r²SCAN": {"crystal's_gap": 0.77, "in_the_perfect_crystal": {"+1/0": 0.17, "0/−1": 0.51}, "window": [0.07, 0.59], "at_the_core": {"0/−1": 0.31}, "binding_eV_with_the_Fermi_level_at_the_window's_ends": [0.87, 1.17]}, "HSE06": {"crystal's_gap": 1.15, "in_the_perfect_crystal": {"+1/0": 0.26, "0/−1": 0.61, "−1/−2": 1.0}, "window": [0.09, 0.97], "at_the_core": {"0/−1": 0.44}, "binding_eV_with_the_Fermi_level_at_the_window's_ends": [0.9, 1.25]}}, "by_place": {"about": "r²SCAN's binding at each unlike place that it relaxed, with the charge 0 there and in the perfect crystal.", "columns": ["x from the core's middle (Å)", "y", "the clean site's volume (% over the crystal's)", "nearest atoms", "binding (eV)"], "rows": [[-0.8, -0.5, 0.8, "4 Si at 2.40–2.44 Å", 0.97], [0.9, -0.4, 0.0, "4 Si at 2.40–2.44 Å", 0.97], [-0.6, 0.6, 2.2, "4 Si at 2.39–2.46 Å", 0.92], [0.1, 2.7, 6.6, "4 Si at 2.42–2.48 Å", 0.81], [-2.3, -3.4, -5.9, "4 Si at 2.34–2.37 Å", 0.1], [-11.0, -8.9, 0.1, "4 Si at 2.40–2.42 Å", 0.04, "between the dislocations"]]}, "structures_in_r²SCAN": {"about": "Of the main states. Atoms are given in Å from the guest, with z along the line, and at the core y normal to {111}. The crystal's nearest neighbours are 2.36 Å apart. A Löwdin charge depends on its basis, and suits only a comparison of the two places.", "clean_core": {"period_ang": 7.7, "in_7.70_ang_of_line": {"rings_of_3_4_5_or_7_atoms": {"5": 4, "7": 8}, "atoms_without_their_four_usual_neighbours": {}}, "shortest_and_longest_bonds_ang": {"Si–Si": [2.31, 2.46]}, "least_and_greatest_bond_angle_deg": [94, 134]}, "at_the_core": {"ang_from_the_core's_middle": 0.7, "side": "away from the extra half-plane (stretched)", "clean_site's_Voronoi_volume_percent_over_the_crystal's": 2.2, "clean_site's_neighbours": {"Si": 4}, "electron's_potential_energy_at_the_clean_site_over_the_far_atoms'_eV": -0.12, "nearest_atoms": "4 Si at 2.36–2.44 Å", "ang_off_its_site": 0.2, "host_atoms_that_moved_over_0.3_bonds": 0, "Lowdin_charge_e": 0.9, "moment_added_to_the_cell_muB": 4.0, "guest's_Hirshfeld_moment_muB": 3.74, "charge_correction_eV": 0.06, "atoms": ["Mn 0.00 0.00 0.00", "Si 1.02 -0.88 -1.94", "Si -0.12 -0.96 2.23", "Si 0.66 2.28 -0.52", "Si -2.18 -0.94 -0.57", "Si -0.53 2.97 1.44", "Si 3.25 -0.93 -0.80", "Si 0.49 -3.18 1.58", "Si -3.35 -0.07 1.28", "Si -2.89 2.27 1.38", "Si -0.54 3.06 -2.42", "Si 1.28 -0.01 3.79", "Si 0.62 -3.18 -2.34", "Si -2.31 -1.01 3.13", "Si -3.10 -0.09 -2.56", "Si 0.71 2.29 3.41", "Si -2.61 -3.23 -0.52"]}, "in_the_perfect_crystal": {"nearest_atoms": "4 Si at 2.41 Å", "ang_off_its_site": 0.03, "host_atoms_that_moved_over_0.3_bonds": 0, "Lowdin_charge_e": 0.85, "moment_added_to_the_cell_muB": 3.0, "guest's_Hirshfeld_moment_muB": 3.49, "relaxation_volume_from_the_cell's_pressure_ang3": 2.8, "atoms": ["Mn 0.00 0.00 0.00", "Si 0.04 2.40 -0.11", "Si 1.06 -0.88 1.97", "Si -2.25 -0.87 0.05", "Si 1.14 -0.74 -2.00", "Si -1.09 3.09 1.86", "Si 3.28 -0.03 1.88", "Si -3.29 -0.02 -1.91", "Si 1.10 -3.12 -1.92", "Si -0.02 -0.03 3.86", "Si 2.25 3.16 -0.04", "Si -3.36 -0.03 1.94", "Si 3.36 0.00 -1.97", "Si 0.00 0.00 -3.90", "Si -1.12 3.17 -1.99", "Si -2.24 -3.20 0.01", "Si 1.11 -3.21 1.94"]}}, "run_times": ["r²SCAN relaxation of the host alone in the dipole's cell, with a search for lower electronic states, in our DFT code (576 atoms): 339 s on 32 vCPUs (AMD EPYC).", "a search of a defect's sites and shapes, with the learned potential PET-OMat, 2 runs (576 atoms): 196 to 202 s each on 16 vCPUs (AMD EPYC, Intel Xeon).", "r²SCAN relaxation of the defect in the dipole's cell, with a search for lower electronic states, in our DFT code, 6 runs (576 atoms): 720 to 993 s each on 32 vCPUs (AMD EPYC).", "relaxations with a learned potential, and not DFT, 7 runs (576 atoms): 5 to 12 s each on one shared H100.", "r²SCAN relaxation of the defect in the dipole's cell, with a search for lower electronic states, in our DFT code, 11 runs (576 atoms): 49 to 85 s each on one H100.", "HSE06 single point of the defect in the dipole's cell, with a search for lower electronic states, in our DFT code, 3 runs (576 atoms): 65 to 128 s each on one H100.", "HSE06 single point of the host alone in the dipole's cell, with a search for lower electronic states, in our DFT code (576 atoms): 44 s on one H200.", "r²SCAN relaxation of carriers that the clean core traps, in the dipole's cell, with a search for lower electronic states, in our DFT code, 2 runs (576 atoms): 328 to 339 s each on 32 vCPUs (AMD EPYC).", "dielectric-dependent r²SCAN hybrid single point of the defect in the dipole's cell, with a search for lower electronic states, in our DFT code (576 atoms): 152 s on one H100.", "dielectric-dependent r²SCAN hybrid single point of the host alone in the dipole's cell, with a search for lower electronic states, in our DFT code (576 atoms): 54 s on one H200.", "r²SCAN relaxation of the host alone in the perfect supercell, with a search for lower electronic states, in our DFT code (576 atoms): 321 s on 32 vCPUs (AMD EPYC).", "r²SCAN relaxation of the defect in the perfect supercell, with a search for lower electronic states, in our DFT code, 2 runs (576 atoms): 1,828 to 3,883 s each on 32 vCPUs (Intel Xeon).", "r²SCAN relaxation of the defect in the perfect supercell, with a search for lower electronic states, in our DFT code, 3 runs (576 atoms): 46 to 98 s each on one H100.", "HSE06 single point of the defect in the perfect supercell, with a search for lower electronic states, in our DFT code, 4 runs (576 atoms): 85 to 153 s each on one H100.", "HSE06 single point of the host alone in the perfect supercell, with a search for lower electronic states, in our DFT code (576 atoms): 47 s on one H100.", "dielectric-dependent r²SCAN hybrid single point of the defect in the perfect supercell, with a search for lower electronic states, in our DFT code (576 atoms): 96 s on one H100.", "dielectric-dependent r²SCAN hybrid single point of the host alone in the perfect supercell, with a search for lower electronic states, in our DFT code (576 atoms): 56 s on one H200."]}